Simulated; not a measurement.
{"formula": "Mg4PtAu3", "space_group": "P4/mmm", "property": "optical response and colour of a metal", "method": {"name": "r²SCAN", "program": "dft", "known_error": "In our tests on 21 metals, its reflectance near 633 nm missed the measured one by 4 percentage points in the median, but by 19 to 28 in copper, TiN and AuAl₂, and in an earlier test by 38 in VN."}, "notes": ["The spectrum is that of independent particles, without local fields or spin–orbit coupling. The free electrons' damping isn't calculated, but taken as 0.1 eV. The transitions between bands are smeared by 0.1 eV, and their lifetimes, which would smooth peaks and dips, are left out.", "A reflectance is a flat surface's at normal incidence, and the colour is that of its mirror reflection in daylight. They and ε are means over polarisations. The film is free-standing and has that mean ε, and the sunlight is AM1.5G. The sphere is far smaller than the wavelength, and a value for a range is a mean over photon energy.", "r²SCAN puts the filled d bands of Au too high, so any transitions from them begin too low, in a true metal by some tenths of an eV.", "The lowest plasmon is taken as the first energy at which ε₁ rises through zero with an ε₂ under 2, or under 5 if that zero is sharp. The strongest peak of energy loss can lie far higher. Over 8 eV ε₁ often grazes zero, so the plasmon can be many eV wide, and another zero could have counted. Its energy hasn't been tested against measurement."], "structure": {"cell": {"a": 3.236, "c": 12.974}, "sites": [["Mg", "2g", 0, 0, 0.1158], ["Mg", "2g", 0, 0, 0.3718], ["Pt", "1c", 0.5, 0.5, 0], ["Au", "1d", 0.5, 0.5, 0.5], ["Au", "2h", 0.5, 0.5, 0.2436]], "relaxed_in": "r²SCAN", "starting_structure": "a calculated one from the Alexandria database"}, "values": {"unscreened_plasma_energy_of_free_electrons_eV": 7.67, "least_unscreened_plasma_energy_over_polarisations_eV": 6.7, "polarisation_of_plasmon_and_onset": "across c", "lowest_plasmon_eV": 14.4, "interband_onset_eV": null, "reflectance_percent": {"450 nm": 81, "550 nm": 84, "633 nm": 85, "650 nm": 84}, "permittivity_at_633_nm": {"ε1": -27, "ε2": 14}, "interband_ε2": {"0.5 eV": 97, "0.75 eV": 45, "1 eV": 36, "1.25 eV": 28, "1.5 eV": 24, "2 eV": 12, "3 eV": 3.8, "5 eV": 2.5}, "plasmonic_quality_−ε1/ε2_at_633_nm": 2.0, "colour_CIELAB": {"L*": 93, "a*": 0, "b*": 2, "C*": 2}, "sunlight_absorbed_by_an_opaque_piece_percent": 16, "daylight_through_a_10_nm_film_percent": 26, "width_of_hyperbolic_range_eV": 0.0, "absorption_of_a_small_sphere_in_water_um2_per_um3": {"400 to 700 nm": 12, "700 to 1350 nm": 2.1}, "mean_interband_ε2_from_800_to_2500_nm": 41}, "ground_state": {"method": "r²SCAN", "program": "dft", "energy_above_hull_meV_per_atom": 7, "magnetic_order": "none"}, "notes_on_the_results": {"notes": ["The free electrons' plasma energy is 7.67 eV (8.1 across c and 6.7 along c). The plasmon is given for light polarised across c, where the crystal conducts best. That polarisation's ε₁ first rises through zero at 7.19 eV, but with an ε₂ of 2.4 that is too damped to count as a plasmon. With such a loss a zero counts only if its width is under a fifth of its energy, and this one's width is more than that energy. The lowest zero that is sharp, or has little loss, is the plasmon at 14.40 eV.", "Up to 8 eV, the mean ε₂ of the transitions between bands has a local peak of 3.7 at 5.9 eV. For light polarised across c, the ε₂ of the transitions between bands is already over 1 at 0.3 eV, the lowest energy that is looked at, so no onset is given. A clear window, in which it stays under 1 just above the plasmon, is looked for only where the plasmon lies under 5 eV.", "At 633 nm, depending on the polarisation, it reflects 84% across c and 86% along c, a contrast of 2 points.", "Between 0.5 and 5 eV, a small sphere of it in water absorbs with its most prominent peak at 4.25 eV, where its cross-section for each volume is 165 μm² per μm³ and ε is −2.9 + 2.5i. The sphere's plasmon needs ε₁ near −3.5 and a small ε₂.", "From 6.94 eV to 7.19 eV, ε₁ is negative for one polarisation and positive for another, and that is the widest of several such stretches. But to count as hyperbolic it has to be larger in size than ε₂ in both, and no such range is 0.05 eV wide. Within that stretch it comes nearest at 7.03 eV, where ε is −0.12 + 2.5i across c and 0.12 + 2.4i along c."]}, "run_times": {"this_property": ["r²SCAN single point with independent-particle optics (8 atoms, 484 k-points, 242-point k-mesh for the optics, 106 bands, k·p interpolation between the k-points): 55 s on 4 vCPUs (AMD EPYC)."]}}